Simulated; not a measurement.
{"series": "A metal's adatom takes a ligand from the terrace and desorbs (the element that it takes: F; the atoms of that element that it already has: 0; its other ligands, which are O atoms: 1; the atoms of that element on the cell's terrace: 9)", "what_changes": "the metal and its face", "about": "These values are gathered from the members' own records, and the series may have further members that aren't given here. A pair of members is compared in the methods that have both. The methods disagree on it if two put it in opposite orders, each by more than any stated margin, and it's otherwise too close to tell if one is within that margin. Signs are counted likewise. A percentage is null where the mean size is within the margin. Agreement between methods doesn't show that they're right.", "quantities": [{"quantity": "the barrier to the ligand's uptake, from the lowest earlier minimum, in eV"}, {"quantity": "the reaction energy of the ligand's uptake, to the lowest adsorbed product found, in eV", "methods_and_checks": ["Plane-wave PAW DFT on slabs in the DFT code, with no zero-point terms. A learned potential proposed the structures, r²SCAN+rVV10 converged them, and any other method is a single point on those. This sort of step hasn't been checked against measurements. In a related check of 14 measured bonds of H, O, Cl and I atoms to metals, r²SCAN+rVV10 overbound by a mean 12% (28% in the four with a halogen), where RPBE erred by 5%. RPBE has no dispersion term, so can put a state that dispersion binds, as it does a large adsorbed molecule, far too high. The methods' agreement is therefore also counted without it."]}, {"quantity": "the desorption energy of the lowest adsorbed product found, in eV", "methods_and_checks": ["Plane-wave PAW DFT on slabs in the DFT code, with no zero-point terms. A learned potential proposed the structures, r²SCAN+rVV10 converged them, and any other method is a single point on those. This sort of step hasn't been checked against measurements. In a related check of 14 measured bonds of H, O, Cl and I atoms to metals, r²SCAN+rVV10 overbound by a mean 12% (28% in the four with a halogen), where RPBE erred by 5%. RPBE has no dispersion term, so can put a state that dispersion binds, as it does a large adsorbed molecule, far too high. The methods' agreement is therefore also counted without it."], "agreement": {"margin": 0.03, "all methods but RPBE": {"on_each_pair's_order": {"agree": 5, "disagree": 1}}, "all methods": {"on_each_pair's_order": {"agree": 5, "disagree": 1}}, "rev-vdW-DF2 against r²SCAN+rVV10": {"on_each_pair's_order": {"agree": 5, "disagree": 1}, "mean_difference": -0.238, "mean_absolute_difference_as_percent_of_the_mean_size": 4.5}, "RPBE against r²SCAN+rVV10": {"on_each_pair's_order": {"agree": 6, "disagree": 0}, "mean_difference": -1.53, "mean_absolute_difference_as_percent_of_the_mean_size": 29.2}}}, {"quantity": "the reaction energy, to the product in the gas, in eV", "methods_and_checks": ["Plane-wave PAW DFT on slabs in the DFT code, with no zero-point terms. A learned potential proposed the structures, r²SCAN+rVV10 converged them, and any other method is a single point on those. This sort of step hasn't been checked against measurements. In a related check of 14 measured bonds of H, O, Cl and I atoms to metals, r²SCAN+rVV10 overbound by a mean 12% (28% in the four with a halogen), where RPBE erred by 5%. RPBE has no dispersion term, so can put a state that dispersion binds, as it does a large adsorbed molecule, far too high. The methods' agreement is therefore also counted without it."]}]}